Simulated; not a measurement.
{"formula": "Mg2Ge3O8", "space_group": "C2/m", "property": "point defect", "of": {"defect": "Cl on O's site", "site": ["O", "4i", 0.3946, 0, 0.5992]}, "method": {"name": "HSE06 supercell at one k-point, with the atoms held where r²SCAN left them after a search in PBEsol, and corrected for its size", "program": "VASP 6.6.1, with our DFT code for the band gap and the permittivities, and pydefect 0.10.1 for the correction", "known_error": "Twenty donors' levels were 0.13 eV from measured ones on average, but the eight deeper than 0.1 eV were 0.3 off and the worst 1.2."}, "notes": ["Only the nearest neighbours are listed, so longer bonds may be left out.", "The remaining notes are on the crystal's structure and ground state.", "The gap in r²SCAN is typically 20 to 30% too narrow, by our tests."], "caution": "Some of these results are doubtful; see the notes after them.", "values": {"host_band_gap_eV": 5.32, "stable_charges": null, "transition_levels": [{"charges": "+1/-1", "above_valence_band_eV": null, "below_conduction_band_eV": null}]}, "structure": {"cell": {"a": 9.912, "b": 5.691, "c": 4.882, "beta": 102.67}, "sites": [["Mg", "4i", 0.2874, 0, 0.8953], ["Ge", "2a", 0, 0, 0], ["Ge", "4h", 0, 0.2603, 0.5], ["O", "4i", 0.0999, 0, 0.3728], ["O", "4i", 0.3946, 0, 0.5992], ["O", "8j", 0.1135, 0.2262, 0.8697]], "relaxed_in": "r²SCAN", "starting_structure": "a calculated one from the Alexandria database"}, "ground_state": {"method": "r²SCAN", "program": "our DFT code", "energy_above_hull_meV_per_atom": 37, "magnetic_order": "none"}, "notes_on_the_results": {"notes": ["Charges from +1 to −1 were calculated, in a supercell of 78 atoms whose images lie 9.8 Å apart. There, at one mean-value k-point, away from Γ, VASP relaxed 13 defect structures with PBEsol, and then, with r²SCAN, the best at each charge that the defect held. A relaxation stops, often at its first step in the second functional, once it is predicted to gain under 4 meV more in the first or 8 meV in the second, and that gain is counted. One that runs out of steps may have up to 50 meV left. The size correction (after Kumagai and Oba) uses a static permittivity of 7.5 to 10.8 by axis. Of three sites it is on the one that is lowest at a charge of +1, by 0.33 and 0.58 eV in PBEsol. Its other charges were started only there, and on another site its levels may differ.", "VASP then ran HSE06 on three of the defect's structures and on the perfect cell, with the atoms held. Those are the states that were stable in r²SCAN or might become so, and the hybrid hasn't tested any other charge. The valence-band top is the perfect cell's highest level, moved by r²SCAN's step from its k-point to the true top, and the gap of 5.3 eV is HSE06's by our DFT code.", "As the Fermi level rises through the gap, the defect's charge seems to go from +1 to −1. (+1/−1) isn't settled: at a charge of 0, the study in r²SCAN, with self-interaction taken out, traps its electron, and the hybrid binds it less than that study does, and by under 0.6 eV if at all, on a structure from that study. Whatever that state's energy, the charges +1 and −1 cross 5.13 eV above the valence-band top and 0.19 eV below the conduction-band bottom, so the donor level is at least that deep. The charge of −1 may not be stable at all, since the state at a charge of 0 may lie lower.", "Counting from the valence-band top, the study from r²SCAN's energies, in the same gap, has (+1/0) at 4.68 eV. That study's energy at a charge of 0 isn't plain r²SCAN's, whose self-interaction tends to spread a carrier. The trapped electron's energy is taken from its orbital, as calculated in the same structure without that carrier. Not all of that study's levels are settled.", "At a charge of +1, it has 2 Ge at 2.30 Å, 1 Mg at 2.51 Å and 1 O at 2.59 Å, where O had 2 Ge at 1.85 Å and 1 Mg at 1.97 Å, and lies 0.4 Å off the site, and one Mg atom has moved 0.9 Å away from the defect's site. At a charge of −1, it has 2 Ge at 2.27 to 2.62 Å, 1 Mg at 2.33 Å and 3 O at 2.47 to 2.74 Å, where O had 2 Ge at 1.85 Å, 1 Mg at 1.97 Å and 2 O at 2.76 to 2.85 Å, and lies 0.7 Å off the site.", "With self-interaction taken out, the study in r²SCAN traps an electron 0.63 eV from the conduction-band bottom, at a charge of 0. Methods can differ by half an eV or more on such a carrier, even on one structure.", "These further numbers aren't settled. A state at a charge of 0 isn't counted, since a carrier is bound less than in r²SCAN with its self-interaction taken out. If it is counted, then by HSE06's own states, at +1, 0 and −1, (+1/0) lies 0.06 eV inside the conduction band.", "No starting structure put a second electron into the first one's distortion, so a state with two may lie lower than any here, which would deepen its level or add one.", "HSE06 often makes so wide a gap too narrow, by a few tenths of an eV or, in the widest, by over 2 eV, so levels may lie further from one edge or both than is given, and one just inside the true gap may be missed."]}, "run_times": {"this_property": ["Our DFT code, r²SCAN single point (13 atoms, 64 k-points): 5 s on 4 vCPUs (AMD EPYC 9R45).", "Our DFT code, HSE06 single point with band energies (13 atoms, 48 k-points, bands at 1 k-point): 29 s on 16 vCPUs (AMD EPYC).", "Our DFT code, r²SCAN single point with band energies (13 atoms, 150 k-points, bands at 4 k-points): 8 s on 4 vCPUs (Intel Xeon Platinum 8488C).", "Our DFT code, r²SCAN DFPT Γ-point phonons, permittivity and Born charges with their ground state (13 atoms, 64 k-points, further k-points of its own for the field's response): 82 s on 4 vCPUs (Intel Xeon Platinum 8259CL).", "pydefect, finite-size charge corrections, 17 runs: 2 to 3 s each on 4 vCPUs (AMD EPYC), summing to 37 s.", "Its runs, timed or not, include those on the perfect crystal, and the semilocal search for the defect's structures."]}}